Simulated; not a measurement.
{"formula": "SmZrF7", "space_group": "P2_1", "property": "spontaneous polarisation and its reversal", "method": {"name": "r²SCAN, by the Berry phase along a path from a relaxed non-polar structure, at 0 K", "program": "Our DFT code, with our own scripts for that structure, the path, the branch and the barrier", "known_error": "In our tests on 22 ferroelectric phases, the polarisation at 0 K was typically 28% from the one measured at finite temperature and usually too high, by half or more in all five with barriers under 5 meV per atom. At worst it was 6.6 times the measured one in SrBi₂Ta₂O₉ and 3.5 times in Sn₂P₂S₆, or 1.9 and 2.3 times other published values, which we took up only after seeing those misses. No measurement tests the barrier or the field."}, "notes": ["The reference was relaxed with its symmetry held, and is given with its own axes, origin and order of sites.", "The reference is the top of the path. Another route could be easier.", "Of six far references that were found, DFT was given only the one that a learned potential, PET-OMat, chose after relaxing each itself. No value here is the potential's.", "References were sought only in the crystal's primitive cell. An antipolar order that needs a larger cell wasn't tried, and could lie far lower, even below the crystal.", "The tests that give the known error had no compound of Sm.", "The remaining notes are on the crystal's structure and ground state.", "Sm is calculated as trivalent, with its 4f electrons held in the core, so their moment and levels are left out. Its PAW file is pslibrary's, regenerated with an added f projector that was set by agreement with VASP.", "Sm's empty 4f level may really lie below the conduction band, and narrow the gap.", "The gap in r²SCAN is usually too narrow, unless a real 4f level lies inside it."], "caution": "Some of these results are doubtful; see the notes after them.", "values": {"spontaneous_polarisation_μC_per_cm2": 0, "switching_barrier_upper_bound_meV_per_atom": 1.1, "polar_well_depth_upper_bound_meV_per_atom": 1.1, "ideal_switching_field_upper_bound_MV_per_cm": null, "reference_band_gap_eV": 6.8, "reference_energy_above_the_crystal_meV_per_atom": 1.1, "reference_structure": {"space_group": "P2_1/m", "cell": {"a": 6.108, "b": 5.913, "c": 8.353, "beta": 102.96}, "sites": [["Sm", "2e", 0.1551, 0.25, 0.1915], ["Zr", "2e", 0.3139, 0.25, 0.7264], ["F", "2a", 0, 0, 0], ["F", "2e", 0.2746, 0.25, 0.4805], ["F", "2e", 0.3607, 0.25, 0.9719], ["F", "4f", 0.0844, 0.5003, 0.704], ["F", "4f", 0.4403, 0.516, 0.2572]]}}, "structure": {"cell": {"a": 6.164, "b": 5.81, "c": 8.331, "beta": 102.7}, "sites": [["Sm", "2a", 0.155, 0, 0.1873], ["Zr", "2a", 0.3128, 0.9908, 0.7249], ["F", "2a", 0.0666, 0.2231, 0.711], ["F", "2a", 0.0526, 0.3098, 0.0247], ["F", "2a", 0.1014, 0.7215, 0.7088], ["F", "2a", 0.2637, -0.0015, 0.4786], ["F", "2a", 0.3579, 0.9856, 0.9715], ["F", "2a", 0.4484, 0.2519, 0.2676], ["F", "2a", 0.4418, 0.728, 0.2551]], "relaxed_in": "r²SCAN", "starting_structure": "a measured one from the Crystallography Open Database"}, "ground_state": {"method": "r²SCAN", "program": "our DFT code", "energy_above_hull_meV_per_atom": 27, "magnetic_order_without_4f_moments": "none"}, "notes_on_the_results": {"notes": ["The polarisation is under 0.3 μC/cm², which the calculation doesn't resolve, and is given as 0. The polarisation is the change from the reference, a non-polar structure halfway to the reversed crystal, on the one branch that the Berry phase follows over 6 points of a path from there to the crystal, which are interpolated and not relaxed. It is the charge that this route carries, and one that moves other atoms, or turns whole molecules, can give another size or the opposite sign.", "No switching field is given, since the polarisation is under 1 μC/cm².", "The path has a gap at every point that was calculated.", "The search went on to far references, which take a large shear, or a shift of over 1.2 Å for some atom or 0.56 Å as a root mean square. Their paths' values are printed only for comparison, since a real crystal may well not switch by so long a route.", "A far one, in space group Cmcm, lies 24.3 meV per atom above the crystal. Its unrelaxed path's barrier is 24.3 meV per atom, and it carries 0.2 μC/cm².", "The remaining notes are on the crystal's structure and ground state.", "Another structure of this formula, one from the Materials Project in space group P2_1/c, lies 5 meV per atom below the crystal."]}, "run_times": {"this_property": ["Our DFT code, r²SCAN relaxation, 2 runs (18 atoms): 7 s (36 k-points, 7 steps) and 15 s (144 k-points, 2 steps) on 16 vCPUs (AMD EPYC).", "Our DFT code, r²SCAN relaxation, 2 runs (18 atoms, 36 k-points): 27 s (3 steps) and 38 s (8 steps) on 4 vCPUs (AMD EPYC).", "Our DFT code, r²SCAN single point (18 atoms, 150 k-points): 11 s on 16 vCPUs (AMD EPYC).", "Our DFT code, r²SCAN single point with band energies, 2 runs (18 atoms, 36 k-points): 10 s (bands at 100 k-points) and 12 s (bands at 63 k-points) on 16 vCPUs (AMD EPYC).", "Our DFT code, r²SCAN single point with band energies, 2 runs (18 atoms, 36 k-points): 14 s (bands at 16 k-points) and 23 s (bands at 15 k-points) on 4 vCPUs (AMD EPYC).", "Our DFT code, r²SCAN single point with Berry-phase polarisation, 17 runs (18 atoms): from 56 s (60 k-points) to 82 s (80 k-points) on 4 vCPUs (AMD EPYC), summing to 21 min.", "The learned potential PET-OMat, screening of polarisation-switching paths (18 atoms, 6 paths): 20 s on 4 vCPUs (Intel Xeon).", "Together these used 1.8 vCPU-hours."]}}